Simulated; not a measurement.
{"formula": "Cu3Te2S2", "space_group": "C2/m", "property": "electric field gradients and quadrupole couplings", "method": {"name": "r²SCAN", "program": "dft", "known_error": "In our tests on 74 crystals, 83 quadrupole couplings of various elements lay typically 10% from the measured ones, and within 25% four times in five, though small ones can be far off."}, "notes": ["The gradients are for atoms at rest. Vzz is the tensor's principal value of largest size. A coupling is the size of eQVzz/h, for the isotope's tabulated quadrupole moment Q (Stone, IAEA, INDC(NDS)-0833, 2021). A site's number counts its element's sites in the structure's order.", "Spin–orbit coupling is left out, which can move the gradients at and beside Te. In our tests it moved some heavy elements' by next to nothing, and Bi's in Bi₂Se₃ by over half."], "caution": "Some of these results are doubtful; see the notes after them.", "structure": {"cell": {"a": 11.915, "b": 3.877, "c": 6.891, "beta": 115.89}, "sites": [["Cu", "2a", 0, 0, 0], ["Cu", "4i", 0.3236, 0, 0.4659], ["Te", "4i", 0.3485, 0, 0.1071], ["S", "4i", 0.1072, 0, 0.3506]], "relaxed_in": "r²SCAN", "starting_structure": "a calculated one from the Alexandria database"}, "values": {"sites": {"Cu1": {"Vzz_1e21_V_per_m2": -6.02, "asymmetry": 0.2, "Vzz_axis": "towards a neighbouring S", "isotope": "63Cu", "quadrupole_coupling_size_MHz": 32.0, "highest_NQR_line_MHz": 16.1}, "Cu2": {"Vzz_1e21_V_per_m2": 2.1, "asymmetry": 0.95, "Vzz_axis": "at 68° to its shortest bond (to S)", "isotope": "63Cu", "quadrupole_coupling_size_MHz": 11.2, "highest_NQR_line_MHz": 6.38}, "Te": {"Vzz_1e21_V_per_m2": -57.7, "asymmetry": 0.09}, "S": {"Vzz_1e21_V_per_m2": -5.48, "asymmetry": 1.0, "isotope": "33S", "quadrupole_coupling_size_MHz": 9.19, "highest_NQR_line_MHz": 5.3}}}, "ground_state": {"method": "r²SCAN", "program": "dft", "energy_above_hull_meV_per_atom": 62, "magnetic_order": "none"}, "notes_on_the_results": {"notes": ["By Löwdin's projections, Cu1's d orbitals hold 9.67 electrons, and dxy + dx²−y² − (dxz + dyz)/2 − dz² is +0.19, with z along the axis of Vzz; Cu2's d orbitals hold 9.70 electrons, and dxy + dx²−y² − (dxz + dyz)/2 − dz² is +0.05, with z along the axis of Vzz. These counts move charge from anions to cations, so they compare only between sites with like neighbours, and to about 0.03 electron. A positive imbalance makes Vzz more positive, but uneven p orbitals, which aren't counted, often outweigh it.", "At Te and S, a coarser mesh of k-points may change the gradient by up to a quarter, or by 0.04 × 10²¹ V/m² where it is small.", "Where the asymmetry is near 1, Vzz's sign and axis say little."]}, "run_times": {"this_property": ["r²SCAN single point with electric field gradients, 2 runs (7 atoms): 13 s (1,323 k-points) and 33 s (2,916 k-points) on 16 vCPUs (AMD EPYC).", "r²SCAN single point (7 atoms, 756 k-points): 13 s on 16 vCPUs (AMD EPYC).", "Together these used 16 vCPU-minutes."]}}